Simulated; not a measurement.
{"formula": "Ca2FeAl2Si3O13", "space_group": "P2_1/m", "property": "refractive index and optical absorption", "method": {"name": "r²SCAN+U by independent particles, moved to HSE06's gap, without excitons, local fields, phonons or spin–orbit coupling", "program": "dft", "known_error": "We have no test on magnets, and in our tests on 54 other crystals with direct gaps over 1.2 eV, it missed the refractive index measured below the gap by 3% on average."}, "notes": ["The onsets share the error of HSE06's gap. In our tests on 44 magnetic insulators of 3d metals, HSE06 missed the measured gap, mostly an edge of absorption, by 0.7 eV on average, and was usually too wide.", "The remaining notes are on the crystal's structure and ground state.", "In our tests on oxides, the gap in r²SCAN with a U missed measured ones by 0.5 eV on average, and was about as often too wide as too narrow.", "r²SCAN+U can choose the wrong magnetic order, or give one to a crystal that really has none."], "caution": "Some of these results are doubtful; see the notes after them.", "structure": {"cell": {"a": 8.845, "b": 5.673, "c": 10.124, "beta": 114.81}, "sites": [["Ca", "2e", 0.1091, 0.25, 0.3615], ["Ca", "2e", 0.6563, 0.25, 0.0729], ["Fe", "2e", 0.4299, 0.25, 0.7275], ["Al", "2a", 0, 0, 0], ["Al", "2d", 0.5, 0, 0.5], ["Si", "2e", 0.0743, 0.25, 0.7658], ["Si", "2e", 0.3648, 0.25, 0.177], ["Si", "2e", 0.7915, 0.25, 0.4472], ["O", "2e", 0.1648, 0.25, 0.0752], ["O", "2e", 0.2712, 0.25, 0.8127], ["O", "2e", 0.3922, 0.25, 0.3495], ["O", "2e", 0.5687, 0.25, 0.6237], ["O", "2e", 0.829, 0.25, 0.3081], ["O", "2e", 0.8512, 0.25, 0.9649], ["O", "2e", 0.9777, 0.25, 0.5863], ["O", "4f", 0.0068, 0.0217, 0.8218], ["O", "4f", 0.3059, 0.5093, 0.5416], ["O", "4f", 0.455, 0.0215, 0.1411]], "relaxed_in": "r²SCAN+U (U = 2.5 eV on Fe)", "starting_structure": "a calculated one from the Materials Project"}, "values": {"refractive_index_at_long_wavelengths": 1.8, "electronic_permittivity": 3.23, "refractive_index_at_589_nm": 1.89, "refractive_index_at_589_nm_by_polarisation": {"at 14° from a": 1.82, "at 31° from c": 1.9, "at 28° from b": 1.97}, "birefringence_at_long_wavelengths": 0.067, "birefringence_at_589_nm": 0.15, "abbe_number": null, "onset_of_direct_absorption_at_1_per_μm_eV": 1.94, "onset_above_band_gap_eV": 0.03, "onset_of_direct_absorption_at_10_per_μm_eV": 2.64, "direct_absorption_at_589_nm_per_μm": 0.32, "efficiency_of_an_ideal_solar_cell_0.5_μm_thick_by_direct_absorption_percent": 16.4}, "ground_state": {"method": "r²SCAN+U", "program": "dft", "energy_above_hull_meV_per_atom": 58, "magnetic_order": "antiferromagnetic"}, "notes_on_the_results": {"notes": ["Every transition is moved up by 1.30 eV, which makes the least direct gap 1.93 eV, as in HSE06. The band gap in HSE06 is 1.90 eV, and without phonons nothing is absorbed between the two.", "The transition across r²SCAN+U's least direct gap is forbidden or nearly so: its Kane energy 2|p|²/m is under 0.01 eV. No transition at that point up to 3.0 eV higher has a mean Kane energy of 1 eV.", "Some polarisation reaches 1 per μm at 1.93 eV, and at 2.57 eV all of them do, a spread of 0.64 eV. The first polarisation lies at 31° from b and the last at 55° from a, 65° apart. In between, the strongest absorption falls back to 0.29 per μm, at 2.12 eV.", "Up to 9 eV, the mean ε₂, smoothed by 0.1 eV, has peaks of 1.8 at 2.7 eV and 1.1 at 5.0 eV.", "Light of 589 nm lies above the direct gap, so the index there is the real part of a complex one, which we haven't tested and which can change fast with the wavelength. The mean index rises by 0.2206 from 656 to 486 nm, for an Abbe number of 4.1, which doesn't count, since the crystal absorbs at or near those wavelengths.", "Sunlight (AM1.5G) offers 16.9 mA/cm² above the band gap of 1.90 eV, of which a film 500 nm thick on a mirror, with no reflection at its front, absorbs 11.2. With only the radiative loss of a perfect absorber with that gap, a film's efficiency would be 16.4%. That is as uncertain as the absorption near the edge.", "The shift exceeds the gap that it corrects, so the strength of the absorption near the edge is uncertain. Where that absorption is strong, the index is uncertain too, even at long wavelengths. In a magnet one shift for all transitions is crude, and those within an ion's own shell, which colour many such crystals, are missing."]}, "run_times": {"this_property": ["HSE06 single point with band energies (84 atoms, 6 k-points, bands at 6 k-points, spin-polarised): 1.9 min on 32 vCPUs (AMD EPYC).", "r²SCAN+U single point with independent-particle optics (84 atoms, 48 k-points, 24-point k-mesh for the optics, 538 bands, k·p interpolation between the k-points, spin-polarised): 6.2 min on 16 vCPUs (AMD EPYC).", "r²SCAN+U single point with independent-particle optics (84 atoms, 48 k-points, 1 k-point for the optics, 162 empty bands, spin-polarised): 9.4 min on 16 vCPUs (AMD EPYC).", "Together these used 5.2 vCPU-hours."]}}